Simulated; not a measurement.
{"formula": "SrFe4Sb12", "space_group": "Im-3", "property": "phonon-limited electrical resistivity", "method": {"name": "An attempt at harmonic phonons and their coupling to each spin's electrons by linear response in PBEsol, without spin–orbit coupling, and then at the Boltzmann equation with the spins held as they came out, whose result our own script scales to the converged plasma energies", "program": "dft"}, "notes": ["Magnons and disorder of the spins are left out. They add to the resistivity and mix the two spins' currents, the more so the nearer the ordering temperature is, which isn't calculated here.", "These numbers are for spins that are held in order, which can itself make directions differ. If the real crystal orders only below 300 K, or not at all, then at 300 K its current isn't polarised, and any disordered moments may scatter more than the phonons do.", "It's in PBEsol since we don't run r²SCAN's linear response on magnets.", "The remaining notes are on the crystal's structure and ground state.", "r²SCAN puts the magnetic metals Cr, Fe and Co too low in energy beside many of their compounds, so one that has been made can seem unstable, most of all where that element is among its competing phases.", "r²SCAN can give a metal moments that are too large, or that the real one lacks, and can choose the wrong order."], "caution": "Some of these results are doubtful; see the notes after them.", "values": {"resistivity_300K_microohm_cm": null}, "structure": {"cell": {"a": 9.224}, "sites": [["Sr", "2a", 0, 0, 0], ["Fe", "8c", 0.25, 0.25, 0.25], ["Sb", "24g", 0, 0.1606, 0.3381]], "relaxed_in": "r²SCAN", "starting_structure": "a calculated one from the Materials Project"}, "ground_state": {"method": "r²SCAN", "program": "dft", "energy_above_hull_meV_per_atom": 41, "magnetic_order": "antiferromagnetic"}, "notes_on_the_results": {"notes": ["No value is given. PBEsol loses or turns 71% of its moments, so the response would be of another state than the ground state's. Either state may be the real one.", "Its electrons' mean free path would be only a few atomic spacings, where the Boltzmann equation fails. The run's numbers follow all the same. They may be far off.", "The DFT code relaxed the crystal again in PBEsol, starting from the ground state's magnetic order, where its volume is 4.6% smaller. The moments within its atoms' spheres are 71% below the ground state's. Linear response gave its harmonic phonons and their coupling to each spin's electrons, on a mesh that stands for a supercell 16 Å wide.", "With the spins held as they came out, the Boltzmann equation gives a perfect crystal 2290 μΩ cm from phonons at 300 K. The mean free path, weighted by the current, comes out at 0.499 nm, far over the 0.102 that λ_tr and the carriers' speeds give, so it isn't among the values. A few carriers with next to nowhere to scatter to probably swamp its mean, and may make the resistivity too low. The main carriers' path is so short that a real crystal's resistivity would begin to saturate.", "Carriers, in PBEsol: those of each spin have a plasma energy of 1.15 eV and 0.61 states per eV per atom, with λ = 6.14 and λ_tr = 5.46. λ_tr counts each collision by how much it turns the current.", "The two spins conduct alike along every direction, so the current isn't polarised.", "By Drude's formula, the resistivity is scaled from the plasma energies on the Fermi surface's mesh to the converged ones. On half as many points along each axis of that mesh, it differs by 8%. For a spin that carries much of the current, the density of states on the mesh for the Fermi surface is 4% below the converged one, so λ is probably about as much too low. The phonons' own mesh wasn't refined. At q = (0.5, 0, 0) and q = (0.5, 0.5, 0.5) in the reciprocal axes of the cell that is given, where a distortion would double the magnetic cell, the phonons are merely interpolated, so an instability there could be missed."], "on_the_method": {"known_error": "It leaves out magnons and disorder of the spins, and in our tests it gave 0.24 to 0.79 times the measured resistivities of seven magnets that are ordered at 300 K, and Fe's current a polarisation of 21%, against 77% measured in a film (arXiv:2412.20531). Those runs had passed the checks that this one failed."}}, "run_times": {"this_property": ["PBEsol single point (34 atoms, 3×3×3 k-mesh, spin-polarised): 28 s on 4 vCPUs (Intel Xeon).", "PBEsol single point (34 atoms, 128 k-points, spin-polarised): 35 s on 16 vCPUs (AMD EPYC).", "PBEsol relaxation (34 atoms, 54 k-points, spin-polarised, 5 steps): 14 s on 16 vCPUs (AMD EPYC).", "PBEsol DFPT electron–phonon coupling with its ground state and Boltzmann resistivity (34 atoms, 32 k-points, 4-point q-mesh, 864-point fine k- and q-mesh, spin-polarised): 7.3 h on 60 vCPUs (Intel Xeon).", "Together these used 441 vCPU-hours."]}}